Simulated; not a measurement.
{"formula": "Sr2MnSnO6", "space_group": "P4/mmm", "property": "electric field gradients and quadrupole couplings", "method": {"name": "r²SCAN+U (U = 1.7 eV on Mn)", "program": "dft", "known_error": "In our tests on 74 crystals, none a known magnet or with a U, 83 quadrupole couplings lay typically 10% from the measured ones, but small ones can be far off, and in four salts with nearly degenerate d orbitals Fe's Mössbauer splittings were mostly 1.6 to 3 times too large."}, "notes": ["The gradients are for atoms at rest. Vzz is the tensor's principal value of largest size. A coupling is the size of eQVzz/h, for the isotope's tabulated quadrupole moment Q (Stone, IAEA, INDC(NDS)-0833, 2021). A site's number counts its element's sites in the structure's order.", "Spin–orbit coupling is left out, which can move the gradients at and beside Sn. In our tests it moved some heavy elements' by next to nothing, and Bi's in Bi₂Se₃ by over half.", "The gradients are those of the magnetic state, whose order, uneven filling of the orbitals or slight distortion can give a site a gradient or an asymmetry that the structure's symmetry forbids. Where it makes a site's atoms differ, the largest is given. An NQR line leaves out the hyperfine field of that order, which would split it.", "The remaining notes are on the crystal's structure and ground state.", "In our tests on oxides, the gap in r²SCAN with a U missed measured ones by 0.5 eV on average, and was about as often too wide as too narrow.", "r²SCAN+U can choose the wrong magnetic order, or give one to a crystal that really has none."], "caution": "The crystal's structure or ground state is in some doubt; see the notes after the results.", "structure": {"cell": {"a": 3.942, "c": 7.879}, "sites": [["Sr", "2g", 0, 0, 0.2349], ["Mn", "1c", 0.5, 0.5, 0], ["Sn", "1d", 0.5, 0.5, 0.5], ["O", "2e", 0, 0.5, 0.5], ["O", "2f", 0, 0.5, 0], ["O", "2h", 0.5, 0.5, 0.2367]], "relaxed_in": "r²SCAN+U (U = 1.7 eV on Mn)", "starting_structure": "a calculated one from the Alexandria database"}, "values": {"sites": {"Sr": {"Vzz_1e21_V_per_m2": 0.47, "asymmetry": 0.0, "isotope": "87Sr", "quadrupole_coupling_size_MHz": 3.48, "highest_NQR_line_MHz": 0.581}, "Mn": {"Vzz_1e21_V_per_m2": -7.43, "asymmetry": 0.0, "Vzz_axis": "along c (towards a neighbouring O)", "isotope": "55Mn", "quadrupole_coupling_size_MHz": 59.3, "highest_NQR_line_MHz": 17.8}, "Sn": {"Vzz_1e21_V_per_m2": 11.5, "asymmetry": 0.0}, "O1": {"Vzz_1e21_V_per_m2": 9.11, "asymmetry": 0.18, "isotope": "17O", "quadrupole_coupling_size_MHz": 5.64, "highest_NQR_line_MHz": 1.68}, "O2": {"Vzz_1e21_V_per_m2": 13.5, "asymmetry": 0.18, "isotope": "17O", "quadrupole_coupling_size_MHz": 8.38, "highest_NQR_line_MHz": 2.5}, "O3": {"Vzz_1e21_V_per_m2": 10.0, "asymmetry": 0.0, "isotope": "17O", "quadrupole_coupling_size_MHz": 6.2, "highest_NQR_line_MHz": 1.86}}}, "ground_state": {"method": "r²SCAN+U", "program": "dft", "energy_above_hull_meV_per_atom": 62, "magnetic_order": "antiferromagnetic"}, "notes_on_the_results": {"notes": ["By Löwdin's projections, Mn's d orbitals hold 4.96 electrons, and dxy + dx²−y² − (dxz + dyz)/2 − dz² is −0.07, with z along the axis of Vzz. These counts move charge from anions to cations, so they compare only between sites with like neighbours, and to about 0.03 electron. A positive imbalance makes Vzz more positive, but uneven p orbitals, which aren't counted, often outweigh it.", "The remaining notes are on the crystal's structure and ground state.", "Another structure of this formula, one from the Materials Project in space group Fm-3m, lies 20 meV per atom below the crystal."]}, "run_times": {"this_property": ["r²SCAN+U single point with electric field gradients (20 atoms, 400 k-points, spin-polarised): 26 s on 16 vCPUs (AMD EPYC).", "r²SCAN+U single point (20 atoms, 400 k-points, spin-polarised): 31 s on 16 vCPUs (AMD EPYC).", "Together these used 15 vCPU-minutes."]}}